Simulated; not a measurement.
{"formula": "Y2CoPtSi4", "space_group": "Amm2", "property": "orbital make-up of the electronic states", "method": {"name": "r²SCAN, with Löwdin's projections of the states", "program": "our DFT code", "known_error": "In our tests on 61 crystals, our DFT code and VASP agreed within 0.05 eV on a centre and 1 point on a share nine times in ten, but another choice of orbitals often changes a share by 10 to 60% of itself, and typically moves a centre by 0.1 eV, or by 0.3 for an early metal's d and 0.7 for a metal's p."}, "notes": ["Our DFT code projects the states on free atoms' orbitals, made orthogonal by Löwdin's method, and our own script averages over energy, so counts and shares are approximate.", "A shell's centre is the mean energy of the middle 80% of its filled states, over all its element's atoms, and its marks are the means around their 10% and 90% points. Its count includes its share of the bonds, so a formally empty shell has one too.", "Energies are from the Fermi level, and states are counted down to −12 eV, or −17 for Y 4d and Si 3p. A shell may have gaps between its marks, so its centre is a mean and needn't be a level. Weight in a distant band can pull a mark far out, and the centre too.", "Densities of states are of both spins, and are converged to about 5%, except beside narrow peaks and in dips. Those at the Fermi level are averaged over about 0.1 eV, so beside a steep edge they take in its tail.", "The rest of the states lies in shells that aren't named, such as most elements' outer s, or in no orbital, as between the atoms. Most metals' empty p shells aren't projected on, so their neighbours' counts and shares take in part of that weight.", "The d shell of Y is wide enough to take in part of the neighbours' states, so its weight in the filled states and at the Fermi level can be too high.", "These states are calculated without spin–orbit coupling, which would split Pt 5d.", "The remaining notes are on the crystal's structure and ground state.", "r²SCAN puts the magnetic metals Cr, Fe and Co too low in energy beside many of their compounds, so one that has been made can seem unstable, most of all where that element is among its competing phases."], "structure": {"cell": {"a": 4.048, "b": 4.066, "c": 16.562}, "sites": [["Y", "2a", 0, 0, 0], ["Y", "2b", 0.5, 0, 0.2099], ["Co", "2a", 0, 0, 0.7824], ["Pt", "2b", 0.5, 0, 0.4283], ["Si", "2a", 0, 0, 0.3459], ["Si", "2a", 0, 0, 0.6483], ["Si", "2b", 0.5, 0, 0.5705], ["Si", "2b", 0.5, 0, 0.8455]], "relaxed_in": "r²SCAN", "starting_structure": "a calculated one from the Open Quantum Materials Database"}, "values": {"filled_shells": {"Y 4d": {"electrons_per_atom": 2.2, "centre_eV": -2.87, "lower_mark_eV": -8.3, "upper_mark_eV": -0.4}, "Co 3d": {"electrons_per_atom": 8.1, "centre_eV": -1.9, "lower_mark_eV": -3.7, "upper_mark_eV": -0.7}, "Pt 5d": {"electrons_per_atom": 8.9, "centre_eV": -4.78, "lower_mark_eV": -6.9, "upper_mark_eV": -2.4}, "Si 3p": {"electrons_per_atom": 2.9, "centre_eV": -3.87, "lower_mark_eV": -7.8, "upper_mark_eV": -1.0}}, "states_at_the_fermi_level_per_eV_per_atom": 0.41, "mean_states_per_eV_per_atom_in_ranges_from_the_fermi_level": {"−1.5 to 0 eV": 0.59, "−0.3 to 0 eV": 0.41, "0 to 0.3 eV": 0.39, "0 to 1.5 eV": 0.29}, "shares_at_the_fermi_level_percent": {"Y 4d": 32, "Si 3p": 27, "Co 3d": 19, "Pt 5d": 5, "the rest": 16}, "states_at_the_fermi_level_per_eV_per_atom_of_its_element": {"Y 4d": 0.52, "Co 3d": 0.64, "Pt 5d": 0.17, "Si 3p": 0.23}}, "ground_state": {"method": "r²SCAN", "program": "our DFT code", "energy_above_hull_meV_per_atom": 36, "magnetic_order": "none"}, "notes_on_the_results": {"notes": ["Within 1.5 eV of the Fermi level the density of states, per eV and atom and averaged over about 0.1 eV, is highest (0.84) at −1.05 eV. Within 1.5 eV of the Fermi level it is lowest (0.21) at +0.85 eV."]}, "run_times": {"this_property": ["Our DFT code, r²SCAN single point with density of states (8 atoms, 9×9×9 k-mesh, 4,624-point k-mesh for the density of states): 52 s on 16 vCPUs (AMD EPYC)."]}}